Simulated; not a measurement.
{"formula": "Y2O(CN2)2", "space_group": "C2/c", "property": "lattice thermal conductivity", "of": {"temperature_K": 600}, "method": {"name": "the phonons' Boltzmann equation with three-phonon, four-phonon and isotope scattering, and wave-like tunnelling between branches, on forces from r²SCAN", "program": "The DFT code, phono3py 4.13 and FourPhonon 1.3, with our own scripts for the force constants", "known_error": "In our test of r²SCAN near 300 K on 7 crystals with such strongly damped phonons, it was typically a factor of 1.4 from the measured value, and mostly too low."}, "notes": ["The crystal is taken as perfectly ordered, and any mixing of its elements on one kind of site, as in a solid solution, would usually lower the conductivity, and greatly if their masses differ widely.", "The conductivity is a mean over directions, for the perfect lattice as it is at 0 K, whether or not that survives to this temperature.", "The force constants were fitted to the forces in 78 randomly displaced supercells, with Born charges found by perturbation theory with r²SCAN.", "The strongest bonds set the cubic forces' share, which says little of a loosely held atom.", "The carriers' medians are weighted by the heat that each mode carries, and that of the free path needn't be the product of the other two. These medians follow whichever modes still carry the heat, so more scattering can raise them.", "Branches are counted from the lowest at each wavevector.", "The phonons' mesh has 378 wavevectors, and a listed mode's share of the heat is that of all its equivalent wavevectors together. The modes nearest Γ also stand for the longer waves that the mesh misses, so their shares, and those of the lowest frequencies, depend on the mesh.", "Tunnelling between branches is in the conductivity, and is left out of the shares of the heat and of the medians.", "Wavevectors q are in the reciprocal axes of the conventional cell.", "The remaining notes are on the crystal's structure and ground state.", "The gap in r²SCAN is typically 20 to 30% too narrow, by our tests."], "caution": "Some of these results are doubtful; see the notes after them.", "structure": {"cell": {"a": 12.813, "b": 5.879, "c": 5.833, "beta": 104.06}, "sites": [["Y", "8f", 0.0994, 0.2126, 0.0754], ["C", "8f", 0.1537, 0.2782, 0.6091], ["O", "4e", 0, 0.9694, 0.25], ["N", "8f", 0.0927, 0.3904, 0.4553], ["N", "8f", 0.2096, 0.1583, 0.7619]], "relaxed_in": "r²SCAN", "starting_structure": "a guess, made by putting other elements into another crystal's structure, and relaxing or resizing it with learned potentials"}, "values": {"conductivity_W_per_m_K": 2.4, "conductivity_by_axis_W_per_m_K": {"a": 2.2, "b": 2.3, "c": 2.8}, "isotopically_pure_conductivity_W_per_m_K": 2.4, "conductivity_in_100_nm_grains_W_per_m_K": 2.1, "conductivity_by_axis_within_one_100_nm_grain_W_per_m_K": {"a": 2.0, "b": 2.0, "c": 2.3}, "frequency_below_which_heat_is_carried_in_100_nm_grains_cm-1": {"50%": 79, "90%": 237}, "percent_of_heat_by_the_lowest_three_branches_in_100_nm_grains": 72, "lattice_thermal_diffusivity_mm2_per_s": 0.82, "isochoric_heat_capacity_MJ_per_m3_K": 2.95, "heat_carriers": {"median_free_path_nm": 12, "median_speed_km_per_s": 3.4, "median_lifetime_ps": 3.1, "percent_of_heat_capacity_that_carries_half_the_heat": 0.63}, "frequency_below_which_heat_is_carried_cm-1": {"50%": 70, "90%": 215}, "percent_of_heat_by_frequency_cm-1": {"0 to 50": 30, "50 to 100": 41, "100 to 150": 12, "150 to 200": 6, "200 to 250": 4, "250 to 300": 2, "300 to 350": 1, "over 350": 4}, "percent_of_heat_by_branch": {"1": 25, "2": 27, "3": 25, "4": 2, "5": 1, "6": 1, "7 to 54": 19}, "modes_that_carry_the_most_heat": [{"branch": 3, "at": "q = (0, 0, 1/9)", "equivalent_wavevectors": 2, "frequency_cm-1": 46, "speed_km_per_s": 6.9, "lifetime_ps": 15, "percent_of_heat": 5.4}, {"branch": 2, "at": "q = (0, 1/7, 1/9)", "equivalent_wavevectors": 4, "frequency_cm-1": 40, "speed_km_per_s": 3.7, "lifetime_ps": 15, "percent_of_heat": 3.5}, {"branch": 3, "at": "q = (0, 1/7, 1/9)", "equivalent_wavevectors": 4, "frequency_cm-1": 70, "speed_km_per_s": 6.3, "lifetime_ps": 4.0, "percent_of_heat": 2.6}, {"branch": 3, "at": "q = (0, 1/7, 0)", "equivalent_wavevectors": 2, "frequency_cm-1": 55, "speed_km_per_s": 6.5, "lifetime_ps": 5.8, "percent_of_heat": 2.6}, {"branch": 1, "at": "q = (0, 0, 1/9)", "equivalent_wavevectors": 2, "frequency_cm-1": 24, "speed_km_per_s": 3.6, "lifetime_ps": 23, "percent_of_heat": 2.3}, {"branch": 3, "at": "q = (1/3, 0, 0)", "equivalent_wavevectors": 2, "frequency_cm-1": 62, "speed_km_per_s": 6.7, "lifetime_ps": 4.4, "percent_of_heat": 2.2}, {"branch": 3, "at": "q = (1/3, 1/7, −1/9)", "equivalent_wavevectors": 4, "frequency_cm-1": 79, "speed_km_per_s": 5.8, "lifetime_ps": 3.1, "percent_of_heat": 1.8}, {"branch": 2, "at": "q = (0, 0, 1/9)", "equivalent_wavevectors": 2, "frequency_cm-1": 24, "speed_km_per_s": 3.8, "lifetime_ps": 16, "percent_of_heat": 1.8}], "heat_capacity_weighted_anharmonic_linewidth_percent_of_frequency": 4.5, "cubic_forces_at_classical_thermal_displacements_percent_of_harmonic": 21, "four_phonon_percent_of_heat_carrying_phonons_scattering": 12, "tunnelling_percent_of_conductivity": 22}, "ground_state": {"method": "r²SCAN", "program": "dft", "energy_above_hull_meV_per_atom": 46, "magnetic_order": "none"}, "notes_on_the_results": {"notes": ["The conductivity would be 21% higher without four-phonon scattering, and unchanged in the relaxation-time approximation.", "Our own correction for the longest sound waves, which phono3py's mesh samples poorly, gives 12% of the conductivity.", "The grains' walls are taken to scatter every phonon. The conductivity in grains includes 0.53 W/(m K) of tunnelling, which was calculated again with the walls' scattering added to the modes' widths. The values by axis within one grain include tunnelling.", "Tunnelling isn't calculated again for the mean values without four-phonon scattering and with one isotope of each element, but is held at 0.53 W/(m K).", "By the fitted force constants, the lowest optical mode at Γ is 117 cm⁻¹, with 93% of its kinetic energy on Y; and the lowest mode of the waves that double the cell, at the zone-boundary point q = (1, 0, 0), is 72 cm⁻¹, moving the atoms mostly along b, with 80% of its kinetic energy on Y. A mode can be low because its atoms are heavy, so these shares needn't show which atom is held most loosely.", "At 600 K its phonons are strongly damped. Heat then also shifts their frequencies, which is left out, and can change the value by a third or more.", "A separate calculation of its harmonic spectrum, by frozen waves, found no imaginary mode at its own wavevectors."]}, "run_times": {"this_property": ["Drawing of randomly displaced supercells: 2 s on 4 vCPUs (Intel Xeon).", "r²SCAN single point, 62 runs: from 8 s (54 atoms, 12 k-points) to 41 s (72 atoms, 6 k-points) on 16 vCPUs, summing to 13 min.", "r²SCAN single point, 20 runs: from 11 s (54 atoms, 4 k-points) to 22 s (72 atoms, 4 k-points) on 4 vCPUs (AMD EPYC), summing to 5.9 min.", "r²SCAN DFPT permittivity and Born charges with their ground state (18 atoms, 48 k-points, further k-points of its own for the field's response): 11 s on 16 vCPUs (AMD EPYC).", "phono3py and FourPhonon, phonon Boltzmann transport with three-phonon scattering and randomly sampled four-phonon processes, after a fit of force constants to given forces (18 atoms, 378 three-phonon q-points): 5.5 min on 16 vCPUs (Intel Xeon).", "Together these used 5.3 vCPU-hours."]}}